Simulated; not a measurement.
{"formula": "CaV4O10", "space_group": "Pmm2", "property": "effective masses", "method": {"name": "r²SCAN+U without spin–orbit coupling or phonons, as the bare bands' conductivity masses, averaged over each edge's carriers at 300 K", "program": "The DFT code and BoltzTraP2 26.3.1"}, "notes": ["A carrier's mass is the harmonic mean over directions.", "The distance to the next band is the least at one k-point, among the states within 0.1 eV of the edge.", "The moments are held in their order, which a real crystal may have lost at 300 K. Another order, even of nearly the same energy, can halve or double a heavy mass.", "Values are capped at 50 mₑ. A heavier mass is only rough, and the interpolation's noise can make it far too light.", "These masses can depend strongly on the U, and with the same U two codes differed by a quarter in one of our tests. Real carriers in such a crystal may hop as small polarons, which are left out.", "The remaining notes are on the crystal's structure and ground state.", "r²SCAN+U can choose the wrong magnetic order, or give one to a crystal that really has none.", "A U can give moments to a compound with one d electron that really has none, as it does the metal SrVO₃, and VO₂, whose ions really pair.", "With a U, an order of the d orbitals can distort a crystal far more than it really does."], "caution": "Some of these results are doubtful; see the notes after them.", "structure": {"cell": {"a": 3.578, "b": 11.288, "c": 4.811}, "sites": [["Ca", "1a", 0, 0, 0], ["V", "2g", 0, 0.3491, 0.2209], ["V", "2h", 0.5, 0.1553, 0.4619], ["O", "1b", 0, 0.5, 0.3258], ["O", "1c", 0.5, 0, 0.31], ["O", "2g", 0, 0.1768, 0.3202], ["O", "2g", 0, 0.35, 0.8939], ["O", "2h", 0.5, 0.1276, 0.798], ["O", "2h", 0.5, 0.3217, 0.3333]], "relaxed_in": "r²SCAN+U (U = 1 eV on V)", "starting_structure": "a calculated one from the Alexandria database"}, "values": {"electron_mass_mₑ": 5.3, "electron_masses_by_direction_mₑ": {"along a": 1.8, "along c": "over 50", "along b": "over 50"}, "electron_density_of_states_mass_mₑ": 7.9, "effective_density_of_conduction_states_at_300_K_per_cm3": 5.6e+20, "distance_to_the_next_conduction_band_of_its_spin_eV": 0.42, "hole_mass_mₑ": 10, "hole_masses_by_direction_mₑ": {"along a": 3.9, "along b": 41, "along c": "over 50"}, "hole_density_of_states_mass_mₑ": 9.1, "effective_density_of_valence_states_at_300_K_per_cm3": 6.9e+20, "distance_to_the_next_valence_band_of_its_spin_eV": 0.2}, "ground_state": {"method": "r²SCAN+U", "program": "dft", "energy_above_hull_meV_per_atom": 39, "magnetic_order": "antiferromagnetic"}, "notes_on_the_results": {"notes": ["Electrons: 1.82 mₑ along a, 57 along c and 390 along b, with a harmonic mean of 5.28. Their density-of-states mass, with all bands and valleys, is 7.94 mₑ. At the edge's own wavevector, the next band of its spin lies 0.57 eV higher. Among the states within 0.1 eV of the edge, that vertical distance falls to about 0.42 eV.", "Holes: 3.89 mₑ along a, 41.4 along b and 65 along c, with a harmonic mean of 10.1. Their density-of-states mass, with all bands and valleys, is 9.12 mₑ. At the edge's own wavevector, the next band of its spin lies 0.44 eV lower. Among the states within 0.1 eV of the edge, that vertical distance falls to about 0.20 eV.", "The gap of these bands, 0.32 eV, is well under HSE06's, 1.65, but HSE06 can overstate the gaps of such compounds, so either may be the nearer.", "The real crystal may be a metal, without these band edges.", "The magnetic cell is twice as large as the crystal's primitive cell. That folds the bands, so the next band can be the same one, brought from another wavevector.", "The remaining notes are on the crystal's structure and ground state.", "The crystal's relaxation began in space group Amm2 with 15 atoms in the primitive cell, and didn't keep that symmetry.", "Learned potentials relaxed some other structures of this formula and put them higher, and DFT didn't calculate them, so one may still be lower."], "on_the_method": {"known_error": "We have no test on magnets or on bands as narrow as its electrons' and holes', whose masses depend strongly on the functional and the U, and whose real carriers often hop as small polarons."}}, "run_times": {"this_property": ["r²SCAN+U single point with band energies, 5 runs (30 atoms, 96 k-points, spin-polarised): from 1.9 min (bands at 52 k-points) to 4.3 min (bands at 320 k-points) on 16 vCPUs (AMD EPYC), summing to 16 min.", "BoltzTraP2, band interpolation and Boltzmann transport (30 atoms, 8 bands, 481 irreducible k-points): 5 s on 4 vCPUs (AMD EPYC).", "Together these used 4.4 vCPU-hours."]}}